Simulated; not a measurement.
{"formula": "Zr6In2H", "space_group": "Fm-3m", "property": "electric field gradients and quadrupole couplings", "method": {"name": "r²SCAN", "program": "dft", "known_error": "In our tests on 74 crystals, 83 quadrupole couplings of various elements lay typically 10% from the measured ones, and within 25% four times in five, though small ones can be far off."}, "notes": ["The gradients are for atoms at rest. Vzz is the tensor's principal value of largest size. A coupling is the size of eQVzz/h, for the isotope's tabulated quadrupole moment Q (Stone, IAEA, INDC(NDS)-0833, 2021).", "Spin–orbit coupling is left out, which can move the gradients at and beside In. In our tests it moved some heavy elements' by next to nothing, and Bi's in Bi₂Se₃ by over half.", "Our tests had no ²H."], "values": {"sites": {"Zr": {"Vzz_1e21_V_per_m2": -5.36, "asymmetry": 0.0, "Vzz_axis": "along ⟨100⟩ (towards a neighbouring H)", "isotope": "91Zr", "quadrupole_coupling_size_MHz": 22.8, "highest_NQR_line_MHz": 6.84}, "In": {"Vzz_1e21_V_per_m2": 0.0}, "H": {"Vzz_1e21_V_per_m2": 0.0}}}, "structure": {"cell": {"a": 8.958}, "sites": [["Zr", "24e", 0.2505, 0, 0], ["In", "8c", 0.25, 0.25, 0.25], ["H", "4a", 0, 0, 0]], "relaxed_in": "r²SCAN", "starting_structure": "a calculated one from the Alexandria database"}, "ground_state": {"method": "r²SCAN", "program": "dft", "energy_above_hull_meV_per_atom": 0, "magnetic_order": "none"}, "notes_on_the_results": {"notes": ["Among the atoms of Zr, Vzz lies along 3 different directions."]}, "run_times": {"this_property": ["r²SCAN single point with electric field gradients, 2 runs (9 atoms): 15 s (1,024 k-points) and 23 s (13×13×13 k-mesh) on 4 vCPUs (Intel Xeon)."]}}